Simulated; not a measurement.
{"formula": "AlN", "space_group": "P6_3mc", "property": "point defect", "of": {"defect": "Ge on Al's site"}, "method": {"name": "HSE06 supercell at one k-point, with the atoms relaxed from where r²SCAN left them after a search in PBEsol, and corrected for its size, with r²SCAN's changes of energy in a larger supercell of 156 atoms", "program": "VASP 6.6.1, with our DFT code for the band gap and the permittivities, and pydefect 0.10.1 for the correction", "known_error": "Twenty donors' levels were 0.13 eV from measured ones on average, but the eight deeper than 0.1 eV were 0.3 off and the worst 1.2; those tests had no larger supercell and no relaxation in the hybrid. This method failed a later check on impurities of many sorts, though it would have passed without the cases in Ge. It missed 11 of 52 measured levels, and we allowed at most a fifth. With each missed one put at a band edge, it was off by 17% of the gap on average, and a guess of mid-gap by 24%. That leaves out 54 more, which it hadn't settled or hadn't been run for. Of the 33 in hosts other than Ge it missed 2, and was off by 9%, against that guess's 24%."}, "notes": ["Charges from +1 to −3 were calculated, in a supercell of 64 atoms whose images lie 9.6 Å apart. There, at one mean-value k-point, away from Γ, VASP relaxed 17 defect structures with PBEsol, and then, with r²SCAN, the best at each charge that the defect held. A relaxation stops, often at its first step in the second functional, once it is predicted to gain under 4 meV more in the first or 8 meV in the second, and that gain is counted. One that runs out of steps may have up to 50 meV left. The size correction (after Kumagai and Oba) uses a static permittivity of 7.7 to 9.1 by axis.", "Only the nearest neighbours are listed, so longer bonds may be left out.", "The remaining notes are on the crystal's structure and ground state.", "The gap in r²SCAN is typically 20 to 30% too narrow, by our tests."], "caution": "Some of these results are doubtful; see the notes after them.", "structure": {"cell": {"a": 3.107, "c": 4.979}, "sites": [["Al", "2b", "1/3", "2/3", 0], ["N", "2b", "1/3", "2/3", 0.3816]], "relaxed_in": "r²SCAN", "starting_structure": "a measured one from the Crystallography Open Database"}, "values": {"host_band_gap_eV": 5.6, "stable_charges": null, "transition_levels": [{"charges": "+1/-1", "above_valence_band_eV": null, "below_conduction_band_eV": null}]}, "ground_state": {"method": "r²SCAN", "program": "our DFT code", "energy_above_hull_meV_per_atom": 0, "magnetic_order": "none"}, "notes_on_the_results": {"notes": ["VASP then relaxed the perfect cell and six of the defect's structures in HSE06, on the same lattice. The perfect cell's atoms hardly moved. The valence-band top is the perfect cell's highest level, moved by r²SCAN's step from its k-point to the true top, and the gap of 5.6 eV is HSE06's by our DFT code.", "With r²SCAN, VASP also relaxed the states that are stable or nearly so in a larger supercell, of 156 atoms whose images lie 12.3 Å apart, and corrected them likewise. That changed their energies by −0.03 eV at +1, −0.03 eV at 0 and +0.11 eV at −1. HSE06 wasn't run in that cell, and its energies at those charges are given the same changes.", "As the Fermi level rises through the gap, the defect's charge seems to go from +1 to −1. (+1/−1) isn't settled: at a charge of 0, the study in r²SCAN, with self-interaction taken out, traps its electron, and the hybrid binds it less than that study does, and by under 0.6 eV if at all, starting from a structure from that study. Whatever that state's energy, the charges +1 and −1 cross 4.73 eV above the valence-band top and 0.87 eV below the conduction-band bottom, so the donor level is at least that deep. The charge of −1 may not be stable at all, since the state at a charge of 0 may lie lower.", "Counting from the valence-band top, the study from r²SCAN's energies, in the same gap, has (+1/0) at 4.52 eV; (0/−1) unsettled at 5.05 eV. That study's energy at a charge of 0 isn't plain r²SCAN's, whose self-interaction tends to spread a carrier. The trapped electron's energy is taken from its orbital, as calculated in the same structure without that carrier. Not all of that study's levels are settled.", "At a charge of +1, it has 4 N at 1.88 Å, where Al had 4 N at 1.89 Å. At a charge of −1, it has 3 N at 2.01 Å, where Al had 4 N at 1.89 Å, and one N atom has moved 0.9 Å away from the defect's site.", "At a charge of −3 it can rearrange, but the best such structure that was found misses being stable by 0.56 eV where it comes nearest: it has 3 N at 2.09 to 2.54 Å, where Al had 4 N at 1.89 Å, and lies 0.5 Å off the site, and one N atom has moved 0.9 Å away from the defect's site.", "The defect's own relaxation in HSE06 gained 0.01 eV at +1, 0.01 eV at −1, 0.01 eV at −2 and 0.01 eV at −3. With self-interaction taken out, the study in r²SCAN traps an electron 1.07 eV from the conduction-band bottom, at a charge of 0. Methods can differ by half an eV or more on such a carrier, even on one structure.", "These further numbers aren't settled. A state at a charge of 0 isn't counted, since a carrier is bound less than in r²SCAN with its self-interaction taken out. If it is counted, then by HSE06's own states, at +1, 0, −1, −2 and −3, the metastable (+1/0) lies 0.42 eV below the conduction-band bottom.", "HSE06 often makes so wide a gap too narrow, by a few tenths of an eV or, in the widest, by over 2 eV, so levels may lie further from one edge or both than is given, and one just inside the true gap may be missed.", "The remaining notes are on the crystal's structure and ground state.", "Only estimates put some other structures of this formula higher, so one may still be lower. They rest partly on a stored DFT result in our DFT code's r²SCAN, and partly on structures that a learned potential relaxed, and DFT didn't."]}, "run_times": {"this_property": ["Our DFT code, r²SCAN single point (4 atoms, 320 k-points): 4 s on 4 vCPUs (AMD EPYC).", "Our DFT code, HSE06 single point (4 atoms, 144 k-points): 3 s on 16 vCPUs (AMD EPYC).", "Our DFT code, r²SCAN single point with band energies (4 atoms, 600 k-points, bands at 4 k-points): 4 s on 4 vCPUs (AMD EPYC).", "Our DFT code, r²SCAN DFPT Γ-point phonons, permittivity and Born charges with their ground state (4 atoms, 320 k-points, 320-point k-mesh for the density and further k-points of its own for the field's response): 8 s on 4 vCPUs (Intel Xeon).", "pydefect, finite-size charge corrections, 30 runs: 2 to 4 s each on 4 vCPUs, summing to 67 s.", "Its runs, timed or not, include those on the perfect crystal, and the semilocal search for the defect's structures."]}}